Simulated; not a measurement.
{"formula": "CdCON2H4Cl2", "space_group": "P-1", "property": "point defect", "of": {"defect": "N vacancy", "site_is_one_of": [["N", "2i", 0.2288, 0.8386, 0.4151], ["N", "2i", 0.4802, 0.0613, 0.8011]]}, "method": {"name": "HSE06 supercell at one k-point, with the atoms held where r²SCAN+rVV10 left them after a search in PBEsol, and corrected for its size", "program": "VASP 6.6.1, with our DFT code for the band gap and the permittivities, and pydefect 0.10.1 for the correction", "known_error": "Seven anion vacancies' levels were 0.5 eV from measured ones on average."}, "notes": ["Charges from +3 to +1 were calculated, in a supercell of 88 atoms whose images lie 10.4 Å apart. There, at one mean-value k-point, away from Γ, VASP relaxed seven defect structures with PBEsol, and then, with r²SCAN+rVV10, the best at each charge that the defect held. A relaxation stops, often at its first step in the second functional, once it is predicted to gain under 4 meV more in the first or 8 meV in the second, and that gain is counted. One that runs out of steps may have up to 50 meV left. The size correction (after Kumagai and Oba) uses a static permittivity of 4.6 to 6.9 by axis.", "Only the nearest neighbours are listed, so longer bonds may be left out.", "The remaining notes are on the crystal's structure and ground state.", "The gap in r²SCAN+rVV10 is typically 20 to 30% too narrow, by our tests."], "caution": "Some of these results are doubtful; see the notes after them.", "structure": {"cell": {"a": 3.739, "b": 8.072, "c": 9.648, "alpha": 76.63, "beta": 85.81, "gamma": 83.45}, "sites": [["Cd", "2i", 0.2633, 0.3823, 0.1828], ["C", "2i", 0.3221, 0.9713, 0.3135], ["O", "2i", 0.2145, 0.1228, 0.3245], ["N", "2i", 0.2288, 0.8386, 0.4151], ["N", "2i", 0.4802, 0.0613, 0.8011], ["H", "2i", 0.0828, 0.8579, 0.5041], ["H", "2i", 0.3343, 0.7182, 0.4134], ["H", "2i", 0.3727, 0.182, 0.801], ["H", "2i", 0.3698, 0.964, 0.8697], ["Cl", "2i", 0.19, 0.695, 0.9894], ["Cl", "2i", 0.2933, 0.5015, 0.6816]], "relaxed_in": "r²SCAN+rVV10", "starting_structure": "a measured one from the Crystallography Open Database"}, "values": {"host_band_gap_eV": 5.25, "stable_charges": [1, 0], "further_charges_may_be_stable": true, "transition_levels": [{"charges": "+1/0", "above_valence_band_eV": 4.43, "below_conduction_band_eV": 0.82}]}, "ground_state": {"method": "r²SCAN+rVV10", "program": "our DFT code", "energy_above_hull_meV_per_atom": 11, "magnetic_order": "none"}, "notes_on_the_results": {"notes": ["VASP then ran HSE06 on two of the defect's structures and on the perfect cell, with the atoms held. Those are the states that were stable in r²SCAN or might become so, and the hybrid hasn't tested any other charge. The valence-band top is the perfect cell's highest level, moved by r²SCAN's step from its k-point to the true top, and the gap of 5.3 eV is HSE06's by our DFT code.", "As the Fermi level rises through the gap, the defect's charge goes from +1 to 0. (+1/0) lies 4.43 eV above the valence-band top and 0.82 eV below the conduction-band bottom. No negative state was found to be stable in the gap (but no starting structure put a second electron into the first one's distortion).", "Counting from the valence-band top, the study from r²SCAN+rVV10's energies, in the same gap, has (+1/0) at 3.66 eV. That study's energy at a charge of 0 isn't plain r²SCAN's, whose self-interaction tends to spread a carrier. The trapped electron's energy is taken from its orbital, as calculated in the same structure without that carrier.", "At a charge of +1, one H atom nearby moves 1.7 Å away from the site, and then has 1 O at 1.05 Å, while one other H atom moves 1.1 Å towards the site. At a charge of 0, with one unpaired electron and 61% of the atoms' spin on one Cd, one H atom nearby moves 1.6 Å away from the site, and then has 2 O at 1.12 to 1.33 Å, while 2 other H atoms move 0.9 to 1.2 Å.", "With self-interaction taken out, the study in r²SCAN traps an electron 1.60 eV from the conduction-band bottom, at a charge of 0. Methods can differ by half an eV or more on such a carrier, even on one structure.", "It didn't settle on every site, so a lower one may have been missed. No run was made at a negative charge, since the search stops where PBEsol shows no level of the defect's own for more electrons, so such a state isn't ruled out.", "The study in r²SCAN has these doubts, which the hybrid hasn't tested. With the Fermi level at the valence-band top, O on N's site and a distant vacancy of O together cost 2.0 eV less, so there this vacancy may turn into such a pair.", "HSE06 often makes so wide a gap too narrow, by a few tenths of an eV or, in the widest, by over 2 eV, so levels may lie further from one edge or both than is given, and one just inside the true gap may be missed."]}, "run_times": {"this_property": ["Our DFT code, r²SCAN single point (22 atoms, 36 k-points): 17 s on 4 vCPUs (AMD EPYC).", "Our DFT code, r²SCAN single point (22 atoms, 144 k-points): 12 s on 16 vCPUs (AMD EPYC).", "Our DFT code, r²SCAN single point with band energies, 2 runs (22 atoms, 36 k-points): 7 s (bands at 29 k-points) and 14 s (bands at 131 k-points) on 16 vCPUs (AMD EPYC).", "Our DFT code, HSE06 single point with band energies (22 atoms, 20 k-points, bands at 2 k-points): 46 s on 16 vCPUs (AMD EPYC).", "Our DFT code, r²SCAN single point with band energies (22 atoms, 96 k-points, bands at 4 k-points): 9 s on 16 vCPUs (AMD EPYC).", "Our DFT code, r²SCAN DFPT Γ-point phonons, permittivity and Born charges with their ground state (22 atoms, 36 k-points, further k-points of its own for the field's response): 41 s on 16 vCPUs (AMD EPYC).", "pydefect, finite-size charge corrections, 21 runs: 2 to 5 s each on 4 vCPUs, summing to 66 s.", "Its runs, timed or not, include those on the perfect crystal, and the semilocal search for the defect's structures."]}}